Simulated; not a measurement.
{"formula": "BeS", "space_group": "P6_3mc", "property": "relaxed structure and formation energy", "method": {"name": "r²SCAN", "program": "dft", "known_error": "On compounds other than oxides and halides in our tests, it missed measured formation enthalpies by 0.06 eV per atom and volumes by 1.6% on average. Its competing phases and elements may have used any of our builds. Put on one zero, their energies agreed within 0.13 meV per atom in nine of ten, but about one magnetic run in fifty ended in another state."}, "notes": ["A learned potential took the relaxation's first steps, and DFT finished it. No distortion of lower symmetry was looked for, except any that an order of spins or orbitals brings, so the crystal may be unstable against one.", "The hull is built from a list of measured and predicted phases of these elements, in the same method. Most of those were relaxed by a learned potential and then loosely by DFT, which in a few left the potential's cell as it was.", "A label such as Be1 counts that element's sites, in the structure's order.", "The formation energy is relative to hcp Be and orthorhombic S₈.", "The list of phases keeps few compounds that are far from stable, so others may well be bound, and the lowest mixture would then be lower.", "The gap in r²SCAN is typically 20 to 30% too narrow, by our tests."], "structure": {"cell": {"a": 3.442, "c": 39.393}, "sites": [["Be", "2a", 0, 0, 0], ["Be", "2a", 0, 0, 0.2141], ["Be", "2b", "1/3", "2/3", 0.0714], ["Be", "2b", "1/3", "2/3", 0.2855], ["Be", "2b", "1/3", "2/3", 0.4286], ["Be", "2b", "1/3", "2/3", 0.6428], ["Be", "2b", "1/3", "2/3", 0.857], ["S", "2a", 0, 0, 0.0535], ["S", "2a", 0, 0, 0.2677], ["S", "2b", "1/3", "2/3", 0.1249], ["S", "2b", "1/3", "2/3", 0.339], ["S", "2b", "1/3", "2/3", 0.4821], ["S", "2b", "1/3", "2/3", 0.6963], ["S", "2b", "1/3", "2/3", 0.9107]], "relaxed_in": "r²SCAN", "before_relaxation": {"source": "a guess, made by putting other elements into another crystal's structure, and relaxing or resizing it with learned potentials", "space_group": "P6_3mc", "cell": {"a": 3.445, "c": 39.422}, "sites": [["Be", "2a", 0, 0, 0], ["Be", "2a", 0, 0, 0.2141], ["Be", "2b", "1/3", "2/3", 0.0714], ["Be", "2b", "1/3", "2/3", 0.2856], ["Be", "2b", "1/3", "2/3", 0.4286], ["Be", "2b", "1/3", "2/3", 0.6428], ["Be", "2b", "1/3", "2/3", 0.857], ["S", "2a", 0, 0, 0.0535], ["S", "2a", 0, 0, 0.2676], ["S", "2b", "1/3", "2/3", 0.1249], ["S", "2b", "1/3", "2/3", 0.3391], ["S", "2b", "1/3", "2/3", 0.4822], ["S", "2b", "1/3", "2/3", 0.6963], ["S", "2b", "1/3", "2/3", 0.9107]]}}, "values": {"formation_energy_eV_per_atom": -1.221, "energy_above_hull_meV_per_atom": 0, "cohesive_energy_eV_per_atom": 4.6, "band_gap_eV": 3.7, "gap_is_direct": false, "least_direct_gap_eV": 4.76, "density_g_per_cm3": 2.36, "volume_Å3_per_atom": 14.43, "magnetic_order": "none", "dimensions_of_bonding": 3, "is_polar": true, "nearest_neighbours_Å": {"Be–S": 2.11}, "neighbours": {"Be1, Be2, Be3, Be4, Be5, Be6 and Be7": "4 S at 2.11 to 2.12 Å [BeS₄ tetrahedron]", "S1, S2, S3, S4, S5, S6 and S7": "4 Be at 2.11 to 2.12 Å"}, "shortest_distances_of_other_pairs_Å": {"Be–Be": 3.44}, "lowest_mixture_of_other_formulas": [{"formula": "Be", "share_of_atoms": 0.5}, {"formula": "S", "share_of_atoms": 0.5}], "energy_above_that_mixture_meV_per_atom": -1221}, "measured": ["Measured on BeS (F-43m): band gap 5.5 eV.", "Measured on BeS (F-43m): cohesive energy 4.27 eV per atom (heats of formation).", "Measured on BeS (zincblende, F-43m): cohesive energy 200.8 kcal/mol.", "Measured on BeS (F-43m): cohesive energy 200 kcal/mol (four-coordinate structure).", "Measured on BeS (ZnS type, F-43m): density 2.36 g/cm³.", "Measured on BeS (cubic, F-43m): density 2.36 g/cm³ (298 K).", "Measured on BeS (F-43m): formation enthalpy -55.8 kcal/mol (298 K).", "Measured on BeS (F-43m): formation enthalpy -233 kJ/mol (298 K, thermochemical tables).", "Measured on BeS (sphalerite, F-43m): formation enthalpy -56.1 kcal/mol (powder)."], "notes_on_the_results": {"notes": ["Through its 4 S, each Be shares corners with 12 Be (Be–S–Be 109 to 110°).", "Another structure of this formula, a measured one (COD 9008836) in space group F-43m, lies 1 meV per atom below the crystal, which counts as a tie, and has nearly the same volume.", "The relaxed crystal is itself among the listed phases, one built by analogy with a form of ZnS.", "No moments survive from a start with parallel spins.", "The band gap is indirect, from Γ to M. The least direct gap lies at M."]}, "run_times": {"relaxation_and_ground_state": ["The learned potential PET-MAD, first guess at the structure, which DFT may not use (28 atoms): 19 s on 4 vCPUs (AMD EPYC).", "r²SCAN single point, 2 runs (28 atoms): 21 s (121 k-points) and 23 s (49 k-points, spin-polarised) on 4 vCPUs (AMD EPYC).", "r²SCAN relaxation (28 atoms, 49 k-points, 3 steps): 8 s on 16 vCPUs (AMD EPYC).", "r²SCAN single point with band energies (28 atoms, 49 k-points, bands at 39 k-points): 14 s on 16 vCPUs (AMD EPYC).", "r²SCAN single point with band energies (28 atoms, 49 k-points, bands at 8 k-points): 18 s on 4 vCPUs (AMD EPYC).", "Together these used 11 vCPU-minutes."]}}